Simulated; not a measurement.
{"formula": "Cs3HICl", "space_group": "P2_1/m", "property": "electric field gradients and quadrupole couplings", "method": {"name": "r²SCAN+rVV10", "program": "dft", "known_error": "In our tests on 74 crystals, 83 quadrupole couplings of various elements lay typically 10% from the measured ones, and within 25% four times in five, though small ones can be far off."}, "notes": ["The gradients are for atoms at rest. Vzz is the tensor's principal value of largest size. A coupling is the size of eQVzz/h, for the isotope's tabulated quadrupole moment Q (Stone, IAEA, INDC(NDS)-0833, 2021). A site's number counts its element's sites in the structure's order.", "Spin–orbit coupling is left out, which can move the gradients at and beside I. In our tests it moved some heavy elements' by next to nothing, and Bi's in Bi₂Se₃ by over half.", "Our tests had no ²H.", "The remaining notes are on the crystal's structure and ground state.", "The gap in r²SCAN+rVV10 is typically 20 to 30% too narrow, by our tests."], "caution": "Some of these results are doubtful; see the notes after them.", "values": {"sites": {"Cs1": {"Vzz_1e21_V_per_m2": 4.96, "asymmetry": 0.73, "isotope": "133Cs", "quadrupole_coupling_size_MHz": 0.411, "highest_NQR_line_MHz": 0.083}, "Cs2": {"Vzz_1e21_V_per_m2": 6.29, "asymmetry": 0.84, "isotope": "133Cs", "quadrupole_coupling_size_MHz": 0.522, "highest_NQR_line_MHz": 0.103}, "Cs3": {"Vzz_1e21_V_per_m2": -7.55, "asymmetry": 0.13, "isotope": "133Cs", "quadrupole_coupling_size_MHz": 0.626, "highest_NQR_line_MHz": 0.134}, "H": {"Vzz_1e21_V_per_m2": 0.012, "asymmetry": 0.24, "isotope": "2H", "quadrupole_coupling_size_MHz": 0.0008, "highest_NQR_line_MHz": 0.0007}, "I": {"Vzz_1e21_V_per_m2": -1.64, "asymmetry": 0.36, "isotope": "127I", "quadrupole_coupling_size_MHz": 27.2, "highest_NQR_line_MHz": 7.98}, "Cl": {"Vzz_1e21_V_per_m2": -0.56, "asymmetry": 0.2, "Vzz_axis": "towards a neighbouring Cs", "isotope": "35Cl", "quadrupole_coupling_size_MHz": 1.1, "highest_NQR_line_MHz": 0.556}}}, "structure": {"cell": {"a": 8.434, "b": 5.433, "c": 10.903, "beta": 102.95}, "sites": [["Cs", "2e", 0.0465, 0.25, 0.1849], ["Cs", "2e", 0.5129, 0.25, 0.1429], ["Cs", "2e", 0.6954, 0.25, 0.5551], ["H", "2e", 0.377, 0.25, 0.3594], ["I", "2e", 0.1937, 0.25, 0.6867], ["Cl", "2e", 0.7504, 0.25, 0.9103]], "relaxed_in": "r²SCAN+rVV10", "starting_structure": "a calculated one from the Alexandria database"}, "ground_state": {"method": "r²SCAN+rVV10", "program": "dft", "energy_above_hull_meV_per_atom": 43, "magnetic_order": "none"}, "notes_on_the_results": {"notes": ["By Löwdin's projections, Cl's p orbital along the axis of Vzz holds 1.84 electrons, and the two across it 1.82 each on average. These counts move charge from anions to cations, so they compare only between sites with like neighbours, and to about 0.03 electron. In our tests an imbalance of under 0.2 electron followed the gradient poorly.", "Where the asymmetry is near 1, Vzz's sign and axis say little.", "The remaining notes are on the crystal's structure and ground state.", "The crystal's relaxation moved far from the starting structure."]}, "run_times": {"this_property": ["r²SCAN+rVV10 single point with electric field gradients (12 atoms, 80 k-points): 6 s on 16 vCPUs (AMD EPYC).", "r²SCAN+rVV10 single point (12 atoms, 80 k-points): 15 s on 16 vCPUs (Intel Xeon).", "Together these used 5.6 vCPU-minutes."]}}